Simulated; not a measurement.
{"formula": "TeSe2", "space_group": "R-3m", "property": "spin–orbit splittings at the band edges", "method": {"name": "r²SCAN with spin–orbit coupling", "program": "dft", "known_error": "In our tests on 11 semiconductors with no atom heavier than tellurium, r²SCAN's split-off energies were typically 5% under the measured ones (in Carrier and Wei, arXiv:cond-mat/0403409), while its gaps are usually too narrow, and its spin splittings have had only one test against measurement (Sakano et al., arXiv:1205.3005)."}, "notes": ["The bands, and so the gap, were made self-consistent with spin–orbit coupling, with no atom moved.", "The crystal has an inversion, which with time reversal keeps every level twofold, so no band's spins are split.", "The remaining notes are on the crystal's structure and ground state.", "The ground state's two gaps alone don't show whether spin–orbit coupling has inverted the bands.", "With spin–orbit coupling a gap in r²SCAN+rVV10 is usually too narrow, unless the bands are inverted, so it needn't be nearer the real one than the gap without."], "caution": "Some of these results are doubtful; see the notes after them.", "values": {"r²SCAN_gap_without_the_coupling_eV": 0.21, "r²SCAN_gap_with_the_coupling_eV": 0.07, "valence_top_at": "Γ", "conduction_bottom_at": "Γ", "valence_spin_splitting_meV": 0, "valence_spin_splitting_coefficient_α_eV_Å": 0, "conduction_spin_splitting_meV": 0, "conduction_spin_splitting_coefficient_α_eV_Å": 0}, "structure": {"cell": {"a": 3.937, "c": 37.108}, "sites": [["Te", "3a", 0, 0, 0], ["Te", "3b", 0, 0, 0.5], ["Se", "6c", 0, 0, 0.1217], ["Se", "6c", 0, 0, 0.2884]], "relaxed_in": "r²SCAN+rVV10", "starting_structure": "a calculated one from the Alexandria database"}, "ground_state": {"method": "r²SCAN+rVV10", "program": "dft", "energy_above_hull_meV_per_atom": 14, "magnetic_order": "none"}, "notes_on_the_results": {"notes": ["In so narrow a gap the coupling may have inverted the bands, which this calculation doesn't check.", "Without the coupling, neither edge is a threefold level that lies clear of the other bands, so no split-off energy is given.", "The remaining notes are on the crystal's structure and ground state.", "The crystal's relaxation began in space group C2/m with 6 atoms in the primitive cell, and ended within 0.03 Å of the higher symmetry of space group R-3m.", "The crystal lies 14 meV per atom above another structure of this formula, one from the Materials Project in space group C2, whose strongest bonds, judged by their lengths, form chains.", "In r²SCAN+rVV10, a gap as narrow as this crystal's is often half the real one, or less."]}, "run_times": {"this_property": ["r²SCAN single point, 2 runs (6 atoms): 6 s (72 k-points) and 10 s (240 k-points) on 4 vCPUs (AMD EPYC).", "r²SCAN single point with band energies (6 atoms, 128 k-points, bands at 219 k-points): 10 s on 16 vCPUs (AMD EPYC).", "r²SCAN single point with band energies, 2 runs (6 atoms, 128 k-points): 5 s (bands at 15 k-points) and 6 s (bands at 21 k-points) on 4 vCPUs (AMD EPYC).", "r²SCAN+SOC single point with band energies (6 atoms, 98 k-points, with a search for the band edges over many further k-points): 12 s on 16 vCPUs (AMD EPYC).", "Together these used 7.7 vCPU-minutes."]}}